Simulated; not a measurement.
{"formula": "K2Hg(SeO3)2", "space_group": "R-3m", "property": "effective masses", "method": {"name": "r²SCAN without spin–orbit coupling or phonons, as the bare bands' conductivity masses, averaged over each edge's carriers at 300 K", "program": "The DFT code and BoltzTraP2 26.3.1", "known_error": "We have no test on bands as narrow as its holes', whose masses depend strongly on the functional, and whose real carriers often hop as small polarons, while in our tests the electrons' masses of 12 semiconductors were 8% off HSE06's."}, "notes": ["A carrier's mass is the harmonic mean over directions.", "The distance to the next band is the least at one k-point, among the states within 0.1 eV of the edge.", "Spin–orbit coupling on its heavy atoms can change the masses markedly.", "Coordinates of k are in the reciprocal axes of the conventional cell.", "The remaining notes are on the crystal's structure and ground state.", "The gap in r²SCAN is typically 20 to 30% too narrow, by our tests."], "structure": {"cell": {"a": 5.727, "c": 19.205}, "sites": [["K", "6c", 0, 0, 0.1968], ["Hg", "3a", 0, 0, 0], ["Se", "6c", 0, 0, 0.3797], ["O", "18h", 0.155, 0.845, 0.5826]], "relaxed_in": "r²SCAN", "starting_structure": "a calculated one, made by putting other elements into a structure from the Materials Project or the Crystallography Open Database and relaxing it with the learned potential PET-OMat"}, "values": {"electron_mass_mₑ": 0.53, "electron_masses_by_direction_mₑ": {"in the ab plane": 0.42, "along c": 1.2}, "electron_density_of_states_mass_mₑ": 0.57, "effective_density_of_conduction_states_at_300_K_per_cm3": 1.1e+19, "conduction_bottom_at": "Γ", "distance_to_the_next_conduction_band_eV": 2.17, "hole_mass_mₑ": 11, "hole_masses_by_direction_mₑ": {"in the ab plane": 10, "along c": 15}, "hole_density_of_states_mass_mₑ": 22, "effective_density_of_valence_states_at_300_K_per_cm3": 2.6e+21, "valence_top_at": "near k = (0.38, 0.25, 0.4)", "distance_to_the_next_valence_band_eV": 0.0}, "ground_state": {"method": "r²SCAN", "program": "dft", "energy_above_hull_meV_per_atom": 19, "magnetic_order": "none"}, "run_times": {"this_property": ["r²SCAN single point with band energies, 2 runs (11 atoms, 4×4×4 k-mesh): 7 s (bands at 1 k-point) and 11 s (bands at 40 k-points) on 4 vCPUs (Intel Xeon).", "r²SCAN single point with band energies, 4 runs (11 atoms, 4×4×4 k-mesh): from 5 s (bands at 263 k-points) to 17 s (bands at 320 k-points) on 16 vCPUs, summing to 45 s.", "BoltzTraP2, band interpolation and Boltzmann transport (11 atoms, 5 bands, 522 irreducible k-points): 6 s on 4 vCPUs (Intel Xeon).", "Together these used 14 vCPU-minutes."]}}